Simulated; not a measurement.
{"formula": "W3Mo", "space_group": "I4/mmm", "property": "relaxed structure and formation energy", "method": {"name": "r²SCAN", "program": "dft", "known_error": "On alloys and other crystals with few anions or none in our tests, it missed measured formation enthalpies by 0.05 eV per atom and volumes by 1.5% on average. Its competing phases and elements may have used one too. Put on one zero, their energies agreed within 0.13 meV per atom in nine of ten, but about one magnetic run in fifty ended in another state."}, "notes": ["A learned potential took the relaxation's first steps, and DFT finished it. No distortion of lower symmetry was looked for, except any that an order of spins or orbitals brings, so the crystal may be unstable against one.", "The values with spin–orbit coupling rest on a further run, with no atom moved. All the others leave it out.", "The hull is built from a list of measured and predicted phases of these elements, in the same method. Most of those were relaxed by a learned potential and then loosely by DFT, which in a few left the potential's cell as it was.", "In our tests the cohesive energies of 22 transition metals missed by 0.4 eV per atom on average, and a compound carries its elements' errors in proportion.", "The states at the Fermi level are averaged over about 0.1 eV.", "A label such as W1 counts that element's sites, in the structure's order.", "The formation energy is relative to bcc W and bcc Mo."], "caution": "Some of these results are doubtful; see the notes after them.", "structure": {"cell": {"a": 4.479, "c": 12.642}, "sites": [["W", "4c", 0, 0.5, 0], ["W", "4d", 0, 0.5, 0.25], ["W", "4e", 0, 0, 0.125], ["Mo", "4e", 0, 0, 0.375]], "relaxed_in": "r²SCAN", "before_relaxation": {"source": "a calculated one from the Alexandria database", "space_group": "I4/mmm", "cell": {"a": 4.497, "c": 12.731}, "sites": [["W", "4c", 0, 0.5, 0], ["W", "4d", 0, 0.5, 0.25], ["W", "4e", 0, 0, 0.1249], ["Mo", "4e", 0, 0, 0.375]]}}, "values": {"formation_energy_eV_per_atom": -0.001, "energy_above_hull_meV_per_atom": 4, "cohesive_energy_eV_per_atom": 7.38, "band_gap_eV": 0.0, "states_at_fermi_level_per_eV_per_atom": 0.4, "unenhanced_sommerfeld_coefficient_mJ_per_K2_per_mol_of_atoms": 0.94, "density_g_per_cm3": 16.96, "volume_Å3_per_atom": 15.85, "magnetic_order": "none", "formation_energy_with_spin_orbit_eV_per_atom": 0.006, "band_gap_with_spin_orbit_eV": 0.0, "states_at_fermi_level_with_spin_orbit_per_eV_per_atom": 0.38, "dimensions_of_bonding": 3, "is_polar": false, "nearest_neighbours_Å": {"W–Mo": 2.74, "W–W": 2.74}, "neighbours": {"W1": "10 W (4 at 2.74, 2 at 3.16 and 4 at 3.17 Å) and 4 Mo at 2.74 Å", "W2": "4 Mo at 2.74 Å and 10 W (4 at 2.74, 2 at 3.16 and 4 at 3.17 Å)", "W3": "9 W (8 at 2.74 and 1 at 3.16 Å) and 5 Mo (1 at 3.16 and 4 at 3.17 Å)", "Mo": "13 W (8 at 2.74, 1 at 3.16 and 4 at 3.17 Å) and 1 Mo at 3.16 Å"}, "lowest_mixture_of_other_formulas": [{"formula": "W7Mo", "space_group": "R-3m", "share_of_atoms": 0.667, "formation_energy_eV_per_atom": -0.003, "structure_is_from": "Alexandria"}, {"formula": "WMo", "space_group": "Pm-3m", "share_of_atoms": 0.333, "formation_energy_eV_per_atom": -0.008, "structure_is_from": "OQMD"}], "energy_above_that_mixture_meV_per_atom": 4}, "notes_on_the_results": {"notes": ["Another structure of this formula, one from OQMD in space group Fm-3m, lies 1 meV per atom below the crystal, which counts as a tie, and has nearly the same volume.", "No lower state came from starting with parallel or opposed spins."]}, "run_times": {"relaxation_and_ground_state": ["The learned potential PET-MAD, first guess at the structure, which DFT may not use (8 atoms): 12 s on 4 vCPUs (AMD EPYC).", "r²SCAN single point, 10 runs: from 8 s (8 atoms, 288 k-points, light settings) to 27 s (16 atoms, 128 k-points, spin-polarised, light settings) on 4 vCPUs (AMD EPYC), summing to 2.3 min.", "r²SCAN single point, 3 runs (16 atoms, spin-polarised, light settings): from 8 s (128 k-points) to 15 s (144 k-points) on 16 vCPUs (AMD EPYC), summing to 35 s.", "r²SCAN relaxation (8 atoms, 288 k-points, 5 steps): 15 s on 4 vCPUs (AMD EPYC).", "r²SCAN relaxation (8 atoms, 800 k-points, 6 steps): 12 s on 16 vCPUs (AMD EPYC).", "r²SCAN single point with band energies (8 atoms, 400 k-points, bands at 172 k-points): 17 s on 4 vCPUs (AMD EPYC).", "r²SCAN single point with density of states (8 atoms, 147 k-points, 1,176-point k-mesh for the density of states): 12 s on 4 vCPUs (AMD EPYC).", "r²SCAN+SOC single point with density of states (8 atoms, 147 k-points, 1,176-point k-mesh for the density of states): 14 s on 16 vCPUs (AMD EPYC).", "Together these used 29 vCPU-minutes."]}}